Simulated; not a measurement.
{"formula": "LaYO3", "space_group": "Ibca", "property": "phonon spectrum", "method": {"name": "harmonic phonons by finite displacements in r²SCAN", "program": "The DFT code for the forces and phonopy 4.13 for the interpolation, with our own scripts for the force constants and sums", "known_error": "In our tests of r²SCAN on insulators without moments, the highest optical frequency at Γ, without any longitudinal shift, was typically 1.3% from the measured one (91 crystals) and the entropy at 298 K 1.2% (62), with nine in ten within about 6 and 4%, but one soft polar mode was 30% too low."}, "notes": ["The force constants are from frozen waves at 5 distinct wavevectors, on a superlattice that is at least 19 Å across.", "The LO–TO splitting is from Born charges and ε∞ found by perturbation theory with r²SCAN.", "The optical frequencies at Γ are without the shift of the longitudinal modes.", "The sums over the modes are given whether or not the crystal survives to each temperature, and leave out anharmonicity and thermal expansion.", "An instability between the calculated wavevectors could be missed, as could a weak one to a uniform strain.", "The Debye temperature is that of a Debye spectrum with the same mean frequency, and can lie far from the usual one, which rests on the sound waves.", "The dispersion's lines are in the reciprocal axes of the conventional cell, and run from Γ up to the wave that doubles the primitive cell. A point with * is interpolated, which is least sure for the lowest branches, and can make a real mode imaginary. At ζ = 0 the longitudinal modes have their shift for that direction. Only the lowest and the highest modes are listed, and … stands for the rest.", "Wavevectors q are in the reciprocal axes of the conventional cell.", "The remaining notes are on the crystal's structure and ground state.", "The gap in r²SCAN is typically 20 to 30% too narrow, by our tests."], "caution": "The crystal's structure or ground state is in some doubt; see the notes after the results.", "structure": {"cell": {"a": 10.971, "b": 10.992, "c": 11.023}, "sites": [["La", "8a", 0, 0, 0], ["La", "8d", 0.25, 0.2236, 0], ["Y", "8c", 0.2182, 0, 0.25], ["Y", "8e", 0, 0.25, 0.2779], ["O", "16f", 0.098, 0.142, 0.1342], ["O", "16f", 0.1308, 0.1037, 0.8497], ["O", "16f", 0.1404, 0.1262, 0.3907]], "relaxed_in": "r²SCAN", "starting_structure": "an ordered model of a disordered alloy, made by putting other elements into a structure from the Materials Project or the Crystallography Open Database and relaxing it with the learned potential PET-OMat"}, "values": {"has_imaginary_modes": false, "highest_frequency_cm-1": 589, "optical_frequencies_at_gamma_cm-1": [71, 77, 82, 87, 96, 97, 102, 106, 108, 109, 112, 118, 120, 126, 127, 128, 128, 129, 140, 141, 144, 147, 151, 154, 164, 166, 166, 180, 182, 184, 188, 189, 189, 192, 193, 200, 202, 208, 211, 212, 213, 219, 226, 237, 239, 241, 245, 246, 247, 247, 256, 260, 260, 265, 271, 272, 277, 278, 279, 286, 289, 293, 296, 296, 301, 302, 304, 309, 311, 313, 316, 322, 325, 327, 328, 329, 330, 331, 334, 334, 344, 347, 359, 360, 361, 363, 368, 369, 372, 388, 389, 392, 393, 394, 400, 406, 414, 415, 417, 423, 423, 428, 467, 498, 500, 520, 523, 524, 525, 526, 537, 544, 544, 547, 554, 556, 558], "highest_longitudinal_frequency_at_gamma_cm-1": 589, "frequencies_at_zone_boundary_cm-1": {"q = (1/2, 1/2, 0)": [54, 54, 67, 67, 78, 78, 89, 89, 98, 98, 104, 104, 110, 110, 116, 116, 123, 123, 127, 127, 135, 135, 137, 137, 141, 141, 146, 146, 167, 167, 178, 178, 183, 183, 191, 191, 199, 199, 210, 210, 211, 211, 216, 216, 228, 228, 230, 230, 237, 237, 244, 244, 253, 253, 257, 257, 265, 265, 272, 272, 286, 286, 289, 289, 293, 293, 303, 303, 304, 304, 313, 313, 317, 317, 327, 327, 329, 329, 332, 332, 344, 344, 346, 346, 356, 356, 359, 359, 361, 361, 372, 372, 393, 393, 397, 397, 406, 406, 411, 411, 420, 420, 428, 428, 489, 489, 504, 504, 515, 515, 528, 528, 538, 538, 544, 544, 560, 560, 569, 569], "q = (1/2, 0, 1/2)": [54, 54, 70, 70, 77, 77, 86, 86, 92, 92, 100, 100, 114, 114, 118, 118, 128, 128, 129, 129, 134, 134, 141, 141, 147, 147, 151, 151, 156, 156, 165, 165, 188, 188, 191, 191, 200, 200, 207, 207, 214, 214, 220, 220, 225, 225, 231, 231, 232, 232, 246, 246, 252, 252, 258, 258, 267, 267, 273, 273, 283, 283, 292, 292, 293, 293, 302, 302, 308, 308, 312, 312, 319, 319, 326, 326, 330, 330, 332, 332, 344, 344, 347, 347, 352, 352, 360, 360, 361, 361, 368, 368, 390, 390, 395, 395, 406, 406, 412, 412, 422, 422, 426, 426, 492, 492, 506, 506, 514, 514, 529, 529, 533, 533, 547, 547, 560, 560, 570, 570], "q = (0, 1/2, 1/2)": [55, 55, 69, 69, 74, 74, 87, 87, 94, 94, 105, 105, 114, 114, 116, 116, 119, 119, 129, 129, 137, 137, 140, 140, 145, 145, 151, 151, 158, 158, 164, 164, 192, 192, 194, 194, 199, 199, 209, 209, 214, 214, 218, 218, 225, 225, 229, 229, 235, 235, 245, 245, 252, 252, 264, 264, 267, 267, 274, 274, 277, 277, 281, 281, 291, 291, 301, 301, 305, 305, 313, 313, 320, 320, 327, 327, 333, 333, 340, 340, 342, 342, 351, 351, 354, 354, 357, 357, 363, 363, 365, 365, 392, 392, 395, 395, 405, 405, 415, 415, 419, 419, 426, 426, 490, 490, 507, 507, 515, 515, 522, 522, 538, 538, 548, 548, 553, 553, 576, 576], "q = (0, 0, 1)": [64, 69, 72, 72, 78, 80, 88, 91, 93, 96, 96, 100, 100, 107, 111, 111, 114, 119, 120, 126, 127, 134, 139, 146, 147, 149, 152, 170, 171, 175, 177, 177, 180, 188, 189, 189, 189, 202, 202, 204, 205, 206, 216, 216, 220, 222, 224, 229, 230, 235, 238, 240, 248, 251, 258, 258, 264, 267, 273, 277, 280, 286, 287, 288, 288, 294, 297, 298, 304, 306, 310, 314, 320, 322, 323, 325, 327, 334, 338, 340, 342, 344, 346, 347, 349, 353, 354, 364, 365, 367, 368, 379, 385, 395, 396, 404, 409, 410, 412, 413, 417, 417, 423, 434, 485, 492, 500, 513, 514, 521, 524, 525, 531, 532, 544, 554, 557, 561, 579, 579]}, "dispersion_cm-1": {"(ζ, 0, 0)": {"ζ = 0": [0, 0, 0, 71, 77, 84, 87, 96, 97, 102, 106, 108, 109, 112, 119, 120, 126, "…", 547, 554, 556, 558, 570], "ζ = 1/2*": [46, 48, 75, 77, 78, 85, 87, 89, 89, 96, 101, 105, 107, 109, 110, "…", 553, 555, 565, 567, 569], "ζ = 1": [64, 69, 72, 72, 78, 80, 88, 91, 93, 96, 96, 99, 100, 107, 111, "…", 554, 557, 561, 579, 579]}, "(0, ζ, 0)": {"ζ = 0": [0, 0, 0, 71, 77, 82, 88, 96, 97, 102, 106, 108, 109, 112, 118, 120, 126, "…", 547, 554, 556, 558, 587], "ζ = 1/2*": [47, 48, 71, 78, 80, 85, 88, 90, 95, 95, 99, 100, 103, 106, 108, "…", 552, 552, 555, 571, 583], "ζ = 1": [64, 69, 72, 72, 78, 80, 88, 91, 93, 96, 96, 99, 100, 107, 111, "…", 554, 557, 561, 579, 579]}, "(0, 0, ζ)": {"ζ = 0": [0, 0, 0, 71, 77, 82, 87, 96, 97, 102, 106, 109, 109, 112, 118, 120, 126, "…", 547, 554, 556, 558, 589], "ζ = 1/2*": [48, 49, 67, 75, 81, 83, 86, 90, 93, 97, 98, 99, 113, 114, 118, "…", 550, 553, 561, 568, 584], "ζ = 1": [64, 69, 72, 72, 78, 80, 88, 91, 93, 96, 96, 99, 100, 107, 111, "…", 554, 557, 561, 579, 579]}}, "density_of_states": {"bin_width_cm-1": 40, "percent_of_modes": [0, 5, 8, 11, 7, 11, 9, 10, 12, 7, 7, 0, 5, 6, 2]}, "mean_frequency_cm-1": 283, "mean_frequency_by_element_cm-1": {"La": 143, "Y": 189, "O": 361}, "debye_temperature_of_the_mean_frequency_K": 543, "widest_gap_cm-1": 33, "branch_groups": [{"branches": 104, "range_cm-1": [0, 434], "kinetic_energy_percent": {"O": 55, "La": 23, "Y": 23}}, {"branches": 16, "range_cm-1": [467, 589], "kinetic_energy_percent": {"O": 95}}], "zero_point_energy_meV_per_atom": 52.7, "vibrational_free_energy_meV_per_atom": {"50 K": 52, "100 K": 51, "200 K": 40, "298 K": 20, "600 K": -79, "1000 K": -267}, "vibrational_entropy_J_per_K_mol_atoms": {"50 K": 1.5, "100 K": 5.8, "200 K": 15.2, "298 K": 22.9, "600 K": 38.8, "1000 K": 51.2}, "isochoric_heat_capacity_J_per_K_mol_atoms": {"50 K": 3.4, "100 K": 9.5, "200 K": 17.6, "298 K": 20.9, "600 K": 23.8, "1000 K": 24.5}, "isochoric_specific_heat_at_298_K_J_per_g_K": 0.38, "mean_on_site_force_constant_N_per_m": {"La": 215, "Y": 222, "O": 135}, "rms_displacement_along_one_axis_at_298_K_Å": {"La": 0.071, "Y": 0.067, "O": 0.084}, "rms_displacement_along_one_axis_at_0_K_Å": {"La": 0.033, "Y": 0.035, "O": 0.058}, "rms_displacement_by_axis_at_298_K_Å": {"La": {"a": 0.071, "b": 0.07, "c": 0.073}, "Y": {"a": 0.068, "b": 0.068, "c": 0.065}, "O": {"a": 0.084, "b": 0.083, "c": 0.084}}}, "ground_state": {"method": "r²SCAN", "program": "dft", "energy_above_hull_meV_per_atom": 32, "magnetic_order": "none"}, "notes_on_the_results": {"notes": ["The zone's boundary is listed only where a wave doubles the cell. The softest mode there has 66% of its kinetic energy on La, 22% on Y and 12% on O. La moves furthest.", "The remaining notes are on the crystal's structure and ground state.", "Another structure of this formula, one from the Materials Project in space group Pnma, lies 16 meV per atom below the crystal."]}, "run_times": {"this_property": ["r²SCAN single point, 143 runs: from 17 s (40 atoms, 32 k-points) to 87 s (80 atoms, 16 k-points) on 16 vCPUs, summing to 1.9 h.", "r²SCAN DFPT permittivity and Born charges with their ground state (40 atoms, 16 k-points, further k-points of its own for the field's response): 34 s on 16 vCPUs (AMD EPYC).", "phonopy, phonon spectrum and thermal properties from given force constants (40 atoms): 22 s on 4 vCPUs (Intel Xeon).", "phonopy, phonon density of states from given force constants (40 atoms): 4 s on 4 vCPUs (AMD EPYC).", "phonopy, phonon dispersion from given force constants (40 atoms): 2 s on 4 vCPUs (AMD EPYC).", "Together these used 31 vCPU-hours."]}}